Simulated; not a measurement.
{"fragment": "SiHCl", "formula": "SiHCl", "face": "δ-Ni₂Si(100)", "about": "Part of a network of reactions for the thermal atomic layer deposition of Ni2Si on itself. The slab was cut from the crystal at rev-vdW-DF2's lattice (a = 5.016, b = 3.715, c = 7.040 Å), and is 6.9 Å thick, with its lowest 44% of atoms held and Ni outermost. In rev-vdW-DF2 it had the lowest surface energy, by only 1 to 3%, of 57 endings of 9 low-index faces that aren't polar, each in its smallest cell, at chemical potentials midway between those of the film's equilibria with its two neighbouring solids. In rev-vdW-DF2's tests of this slab with Cl, CO and an adatom, a finer k-mesh than the energies' moved an energy of adsorption by up to 0.007 eV (0.5%), a wider cell (where the site was the same) by 0.009 eV (0.7%), and more held layers by 0.07 eV (5.0%), where the percentages are of those energies' mean size. The film is taken to be this form of the crystal, though it may grow in another, or be amorphous.", "method": "Plane-wave PAW DFT. rev-vdW-DF2 made the structures and vibrations, from starts that learned potentials proposed, and r²SCAN+rVV10, optB88-vdW and RPBE are single points on those structures. optB88-vdW is close kin to rev-vdW-DF2, so their agreement shows little, and RPBE has no dispersion, so it binds large fragments too weakly. A star marks what is adsorbed. Each fragment is alone in its cell on a clean face, where a film that grows is crowded and rough. Energies are electronic, with no zero-point energy unless they say so. The slab is Ni48Si24, with its lowest 32 atoms held, in a cell of 1.05 nm² by 22.5 Å, with a dipole correction. Its k-mesh is 2×2 shifted for structures and 3×3 for energies, which are extrapolated from a Gaussian smearing of 0.2 eV. Each energy had a search for lower electronic states. rev-vdW-DF2's also tested for a magnet, and the other methods have spin only where it found one. Free molecules and solids were relaxed in rev-vdW-DF2 too, in cells and meshes of their own, and each method has one cutoff for them and the slab. Atoms count as bonded within 1.22 times the sum of their covalent radii plus 0.1 Å, and hollows of different stacking aren't told apart. Wavenumbers are with the slab held still, so by the reduced mass the stretch of a bond to one of its atoms is too low, by up to about half where that atom is much the lighter.", "search": "The learned potential PET-MAD relaxed 40 starts, which were made by docking it at random sites. It then tried 16 changes to the lowest. Another learned potential relaxed 96 more starts. DFT relaxed 5 of the proposed structures.", "known_errors": ["Against 9 binding energies of H, O and small molecules on Ru, Rh and Ir, derived from measurements, the mean absolute error was 0.33 eV (29% of the mean size) in rev-vdW-DF2, 0.49 (43%) in r²SCAN+rVV10, 0.33 (29%) in optB88-vdW and 0.29 (25%) in RPBE. In rev-vdW-DF2, all of them were too strong. RPBE's error is mostly that of NH₃ and two alkanes, which it binds too weakly or not at all. In rev-vdW-DF2, 7 differences between them of over 0.2 eV (0.61 on average) were 25% off, and 100% had the right sign. So rev-vdW-DF2 missed our pass mark (0.2 eV and 25%, with differences under 50% off and 85% right in sign). Trends between faces are barely tested. No measured case had a halogen, a precursor or a large ligand, or was on Mo or a compound.", "A random 75 early fragments were searched again, about three times as hard and from another seed. In rev-vdW-DF2 that found a state over 0.1 eV lower (3% of a mean formation energy) in 6 of them, by at most 0.8 eV. The larger ones among them had had about 50 to 65 starts on PET-MAD, where later ones have 112."], "first_starts_that_became_something_else_on_PET-MAD": {"SiH* + Cl*": 1}, "formation_energy_eV": {"reaction": "SiH4(g) + HCl(g) → SiHCl* + 2 H2(g)", "rev-vdW-DF2": -2.15, "r²SCAN+rVV10": -2.37, "optB88-vdW": -2.0, "RPBE": -1.5, "range": "0.87 eV, 43% of their mean size (0.37 eV without RPBE)", "signs": "agree"}, "in_rev-vdW-DF2": {"bonded": "Si to 3 Ni and 1 Si; H to 1 Ni", "bonds_to_the_slab_Å": {"Si1–Ni(s)": [2.2, 2.25, 2.53], "Si1–Si(s)": [2.83], "H2–Ni(s)": [1.61]}, "own_bonds_Å": {"Si1–H2": 1.68, "Si1–Cl3": 2.09}, "bader_charge_e": 0.16, "bader_charges_e": {"Si1": 1.35, "H2": -0.46, "Cl3": -0.73}, "work_function_eV": {"clean": 4.95, "with_it": 5.18}, "d_band_centre_of_the_bonded_atoms_when_clean_eV": -1.52, "largest_move_of_a_slab_atom_Å": 0.26, "wavenumbers_cm-1": "48 79 146 182 295 493 512 1052 1513", "poses_and_their_eV_above_it_on_the_structures_mesh": [["Si to 3 Ni and 1 Si; H to 1 Ni", 0.0], ["Si to 3 Ni and 1 Si; Cl to 1 Ni", 0.11], ["Si to 2 Ni and 1 Si; H to 1 Ni", 0.14], ["Si to 2 Ni and 1 Si; Cl to 2 Ni", 0.18], ["Si to 2 Ni and 1 Si; Cl to 1 Ni", 0.31]], "structure_Å": "Si1 0.00 0.00 1.15; H2 1.59 -0.32 1.59; Cl3 -0.99 -1.14 2.59; Ni(s) -0.22 -0.27 -1.36; Si(s) 1.36 1.42 -0.88; Ni(s) -0.84 1.69 0.02; Ni(s) 1.80 -0.80 0.07"}, "run_times": ["a search for a fragment's poses with the learned potential PET-MAD (75 atoms): 190 s on 16 vCPUs (AMD EPYC).", "relaxations with a learned potential, and not DFT (75 atoms): 15 s on one shared H100.", "rev-vdW-DF2 relaxation of a slab, 6 runs (72 to 75 atoms): 23 to 106 s each on 16 vCPUs (AMD EPYC).", "rev-vdW-DF2 single point on a slab, with a search for lower electronic states, 3 runs (72 to 75 atoms): 21 to 200 s each on 16 vCPUs (AMD EPYC).", "r²SCAN+rVV10 single point on a slab, with a search for lower electronic states, 2 runs (72 to 75 atoms): 89 to 100 s each on 16 vCPUs (AMD EPYC).", "optB88-vdW single point on a slab, with a search for lower electronic states, 2 runs (72 to 75 atoms): 32 to 56 s each on 16 vCPUs (AMD EPYC).", "RPBE single point on a slab, with a search for lower electronic states, 2 runs (72 to 75 atoms): 26 to 33 s each on 16 vCPUs (AMD EPYC).", "rev-vdW-DF2 force constants of an adsorbate by finite differences in the DFT code (75 atoms): 191 s on 16 vCPUs (AMD EPYC)."]}